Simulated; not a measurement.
{"formula": "YMgAu2", "space_group": "Fm-3m", "property": "Bader charges", "method": {"name": "r²SCAN, with Bader's analysis of the density", "program": "our DFT code", "known_error": "In our tests on over 100 crystals, our DFT code's and VASP's mean charges of an element differed by 0.01 e in the median, and by about 0.3 e at most, in perchlorates, where our DFT code's match a calculation with all the electrons."}, "notes": ["A Bader charge is not an oxidation state: in a salt it's usually smaller, and in an alloy it also counts how the atoms share the space.", "Our own script averages the atoms' charges, and gives any maximum of the density on a bond between two like atoms of a non-metal or metalloid to those atoms.", "Electrons between the atoms, as in an electride, count as an atom's unless the density has a maximum there.", "The values leave out spin–orbit coupling."], "caution": "The crystal's structure or ground state is in some doubt; see the notes after the results.", "structure": {"cell": {"a": 6.897}, "sites": [["Y", "4a", 0, 0, 0], ["Mg", "4b", 0.5, 0.5, 0.5], ["Au", "8c", 0.25, 0.25, 0.25]], "relaxed_in": "r²SCAN", "starting_structure": "a calculated one from the Materials Project"}, "values": {"mean_charges_e": {"Y": 1.78, "Mg": 1.56, "Au": -1.67}, "mean_basin_volumes_Å3": {"Y": 14.5, "Mg": 6.6, "Au": 30.5}}, "ground_state": {"method": "r²SCAN", "program": "our DFT code", "energy_above_hull_meV_per_atom": 9, "magnetic_order": "none"}, "notes_on_the_results": {"notes": ["The remaining notes are on the crystal's structure and ground state.", "The crystal lies 9 meV per atom above another structure of this formula, one from OQMD in space group P6_3/mmc."]}, "run_times": {"this_property": ["Our DFT code, r²SCAN single point with Bader charges (4 atoms, 14×14×14 k-mesh): 8 s on 4 vCPUs (AMD EPYC)."]}}